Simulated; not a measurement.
{"material": "Al(001) on B-ended NbB₂(0001) (aluminium diboride structure)", "family": "metal films on borides", "design": {"metal": "Al(001)", "substrate": "NbB2(0001):B"}, "interface": "Al(001) on B-ended NbB₂(0001) (aluminium diboride structure)", "metal_structure": "fcc", "model": "A clean film on a clean face, at 0 K. It is strained to a common cell with at least six of its atoms to a layer, and never to a smaller one or a multiple of that, even where the two lattices match, so it usually meets the face at many different sites. The work of adhesion is the work to part them, or twice the metal's surface energy if that is less. The contact angle follows from it by the Young–Dupré equation.", "method": "r²SCAN+rVV10 with PAW at 450 eV, in the DFT code. The learned potential PET-MAD searched for the face's reconstruction and the film's placing, and DFT relaxed the lowest that it found, with the ceramic's lower half held and the film's outer layers rigid. There is no dipole correction. Each material's crystal and surface energy, and an insulator's band edges, were calculated once beforehand, and aren't among this design's timed runs.", "check_against_measurements": {"summary": "The work of adhesion was compared with published wetting, mostly read at second hand (Samsonov 1973, Passerone 2006 and 2007, and others). Nearly all is of liquid drops, whose works were divided by 0.78, the median ratio of the liquids' measured tensions to the calculated surface energies. On 18 pairs, changes were 1.21 J/m² off, against 1.36 for predicting none. All 18 were calculated to wet fully, though 13 were measured at over 90°, perhaps on oxidised faces. Each value is then twice the metal's surface energy, whatever the substrate. With one disputed pair, Cu on TiB₂, the method is no better than predicting no change. The height is unchecked. Those pairs are all on TiB₂, ZrB₂ and HfB₂, so the other borides are unchecked, as are films of Sb, Bi and compounds.", "properties": {"work of adhesion": {"bar": "missed, with an error in a change of 1.21 J/m² where at most 0.45 was allowed, and 55% of signs right where 80% were needed", "least_change_taken_as_resolved": "1.3 J/m²"}}}, "known_limit": "The work to part is the strained film's, while the metal's surface energy is the unstrained one. The contact angle, the cap on the work of adhesion and any interface energy therefore mix the two, and may be biased where the strain changes the film's area by over 5%, as it does in this cell. The size of that bias wasn't calculated.", "work_of_adhesion_J_per_m2": 2.39, "work_to_part_J_per_m2": 2.76, "work_to_part_before_sides_relax_J_per_m2": 2.98, "work_to_part_by_PET_MAD_J_per_m2": 2.08, "given_back_as_sides_relax_J_per_m2": {"film": 0.12, "ceramic": 0.1}, "contact_angle_degrees": 0, "metal_surface_energy_J_per_m2": 1.2, "ceramic_surface_energy_mean_of_both_faces_J_per_m2": 3.32, "first_layer_above_highest_ceramic_atom_angstrom": 1.83, "first_layer_to_nearest_ceramic_atom": {"Al–B": {"least_angstrom": 2.22, "mean_angstrom": 2.28, "film_atoms": 10, "film_atoms_near_the_least": 10, "near_means_within_angstrom": 0.35}, "Al–Nb": {"least_angstrom": 3.38, "mean_angstrom": 3.69, "film_atoms": 10, "film_atoms_near_the_least": 5, "near_means_within_angstrom": 0.35}}, "in_the_top_angstrom_of_a_cell_of_the_bare_face": "2 B", "area_angstrom2": 74.9, "film_principal_strains": [-0.0111, -0.0484], "angle_as_laid_between_film_shortest_in_plane_bond_and_face_shortest_repeat_degrees": 0.0, "k_mesh": [5, 2, 1], "structure_relaxed_by_PET_MAD": {"cell_angstrom": [[4.65, 2.684, 0.0], [-9.299, 10.738, 0.0], [0.0, 0.0, 27.199]], "elements": ["B", "B", "B", "B", "B", "B", "B", "B", "B", "B", "B", "B", "B", "B", "B", "B", "B", "B", "Nb", "Nb", "Nb", "Nb", "Nb", "Nb", "Nb", "Nb", "Nb", "B", "B", "B", "B", "B", "B", "B", "B", "B", "B", "B", "B", "B", "B", "B", "B", "B", "B", "Nb", "Nb", "Nb", "Nb", "Nb", "Nb", "Nb", "Nb", "Nb", "B", "B", "B", "B", "B", "B", "B", "B", "B", "B", "B", "B", "B", "B", "B", "B", "B", "B", "Nb", "Nb", "Nb", "Nb", "Nb", "Nb", "Nb", "Nb", "Nb", "Al", "Al", "Al", "Al", "Al", "Al", "Al", "Al", "Al", "Al", "Al", "Al", "Al", "Al", "Al", "Al", "Al", "Al", "Al", "Al", "Al", "Al", "Al", "Al", "Al", "Al", "Al", "Al", "Al", "Al", "Al", "Al", "Al", "Al", "Al", "Al", "Al", "Al", "Al", "Al"], "positions_angstrom": [[-6.208, 8.964, 13.708], [-4.656, 6.261, 13.772], [-3.114, 8.958, 13.762], [-3.101, 3.564, 13.751], [-1.554, 6.26, 13.754], [3.092, 3.571, 13.74], [0.008, 3.573, 13.695], [-4.664, 11.638, 13.744], [1.554, 0.905, 13.687], [-4.662, 9.861, 13.7], [-3.104, 7.172, 13.75], [-6.199, 7.168, 13.764], [-1.543, 4.471, 13.753], [0.008, 7.148, 13.734], [0.011, 1.795, 13.74], [1.551, 4.462, 13.692], [-7.746, 9.858, 13.744], [3.089, 1.791, 13.685], [-6.203, 10.744, 11.956], [-4.656, 8.062, 11.984], [-3.1, 10.739, 12.001], [-3.104, 5.374, 12.009], [-1.549, 8.049, 12.006], [-1.549, 2.686, 11.995], [0.003, 5.363, 11.972], [0.0, 0.003, 11.991], [1.551, 2.684, 11.952], [-6.202, 8.945, 10.334], [-4.651, 6.263, 10.346], [-3.099, 8.948, 10.344], [-3.1, 3.583, 10.341], [-1.554, 6.266, 10.344], [3.101, 3.583, 10.333], [-0.005, 3.58, 10.33], [-4.647, 11.633, 10.336], [1.546, 0.893, 10.326], [-4.647, 9.841, 10.335], [-3.1, 7.158, 10.346], [-6.201, 7.156, 10.344], [-1.554, 4.475, 10.341], [-0.002, 7.162, 10.343], [-0.004, 1.789, 10.333], [1.55, 4.478, 10.33], [-7.752, 9.84, 10.335], [3.103, 1.792, 10.325], [-6.199, 10.738, 8.665], [-4.65, 8.053, 8.665], [-3.1, 10.738, 8.665], [-3.1, 5.369, 8.665], [-1.55, 8.053, 8.665], [-1.55, 2.684, 8.665], [0.0, 5.369, 8.665], [0.0, 0.0, 8.665], [1.55, 2.684, 8.665], [-6.2, 8.948, 6.991], [-4.65, 6.264, 6.991], [-3.1, 8.948, 6.991], [1.549, 6.264, 6.991], [-1.55, 6.264, 6.991], [3.099, 3.579, 6.991], [-0.0, 3.579, 6.991], [-4.65, 11.632, 6.991], [1.549, 0.895, 6.991], [-4.649, 9.843, 6.991], [-3.099, 7.159, 6.991], [-6.199, 7.159, 6.991], [-1.549, 4.474, 6.991], [0.001, 7.159, 6.991], [0.001, 1.79, 6.991], [1.55, 4.474, 6.991], [-7.749, 9.843, 6.991], [3.1, 1.79, 6.991], [-6.199, 10.738, 5.5], [-4.65, 8.054, 5.5], [-3.1, 10.738, 5.5], [-3.1, 5.369, 5.5], [-1.55, 8.054, 5.5], [-1.55, 2.685, 5.5], [0.0, 5.369, 5.5], [0.0, 0.0, 5.5], [1.55, 2.685, 5.5], [3.927, 3.946, 15.782], [2.554, 6.334, 15.764], [1.263, 8.709, 15.656], [-0.134, 11.011, 15.398], [-1.584, 13.49, 15.325], [6.212, 5.353, 15.322], [4.742, 7.907, 15.342], [-1.204, 7.617, 15.575], [-2.601, 9.923, 15.741], [-3.981, 12.281, 15.78], [3.441, 2.05, 17.609], [2.04, 4.477, 17.61], [0.673, 6.914, 17.602], [-0.676, 9.35, 17.61], [-2.072, 11.757, 17.609], [5.834, 3.44, 17.597], [4.435, 5.857, 17.603], [3.048, 8.267, 17.613], [1.634, 10.668, 17.605], [0.194, 13.05, 17.605], [3.948, 3.962, 19.704], [2.553, 6.378, 19.704], [1.158, 8.794, 19.704], [-0.236, 11.21, 19.704], [-1.631, 13.626, 19.704], [6.273, 5.304, 19.704], [4.878, 7.72, 19.704], [-1.166, 7.452, 19.704], [-2.561, 9.868, 19.704], [-3.956, 12.284, 19.704], [3.483, 2.083, 21.699], [2.088, 4.499, 21.699], [0.694, 6.915, 21.699], [-0.701, 9.331, 21.699], [-2.096, 11.747, 21.699], [5.808, 3.425, 21.699], [4.413, 5.841, 21.699], [3.018, 8.257, 21.699], [1.624, 10.673, 21.699], [0.229, 13.089, 21.699]]}, "structure_relaxed_by_DFT": {"cell_angstrom": [[4.65, 2.684, 0.0], [-9.299, 10.738, 0.0], [0.0, 0.0, 27.199]], "elements": ["B", "B", "B", "B", "B", "B", "B", "B", "B", "B", "B", "B", "B", "B", "B", "B", "B", "B", "Nb", "Nb", "Nb", "Nb", "Nb", "Nb", "Nb", "Nb", "Nb", "B", "B", "B", "B", "B", "B", "B", "B", "B", "B", "B", "B", "B", "B", "B", "B", "B", "B", "Nb", "Nb", "Nb", "Nb", "Nb", "Nb", "Nb", "Nb", "Nb", "B", "B", "B", "B", "B", "B", "B", "B", "B", "B", "B", "B", "B", "B", "B", "B", "B", "B", "Nb", "Nb", "Nb", "Nb", "Nb", "Nb", "Nb", "Nb", "Nb", "Al", "Al", "Al", "Al", "Al", "Al", "Al", "Al", "Al", "Al", "Al", "Al", "Al", "Al", "Al", "Al", "Al", "Al", "Al", "Al", "Al", "Al", "Al", "Al", "Al", "Al", "Al", "Al", "Al", "Al", "Al", "Al", "Al", "Al", "Al", "Al", "Al", "Al", "Al", "Al"], "positions_angstrom": [[-6.197, 8.964, 13.686], [-4.648, 6.26, 13.739], [-3.11, 8.956, 13.743], [-3.094, 3.562, 13.737], [-1.542, 6.258, 13.722], [3.1, 3.572, 13.73], [0.02, 3.573, 13.669], [-4.659, 11.64, 13.732], [1.562, 0.905, 13.661], [-4.664, 9.856, 13.679], [-3.099, 7.164, 13.727], [-6.194, 7.168, 13.74], [-1.534, 4.469, 13.736], [0.008, 7.146, 13.709], [0.013, 1.791, 13.728], [1.551, 4.456, 13.666], [-7.745, 9.856, 13.731], [3.089, 1.788, 13.66], [-6.202, 10.743, 11.938], [-4.654, 8.059, 11.971], [-3.098, 10.736, 11.996], [-3.101, 5.372, 11.995], [-1.547, 8.047, 11.99], [-1.548, 2.684, 11.991], [0.006, 5.361, 11.954], [0.001, 0.0, 11.989], [1.553, 2.682, 11.931], [-6.199, 8.944, 10.331], [-4.649, 6.263, 10.34], [-3.098, 8.947, 10.34], [-3.099, 3.582, 10.337], [-1.552, 6.266, 10.337], [3.102, 3.582, 10.331], [-0.003, 3.581, 10.325], [-4.646, 11.632, 10.333], [1.548, 0.893, 10.321], [-4.645, 9.84, 10.33], [-3.098, 7.157, 10.34], [-6.199, 7.156, 10.34], [-1.551, 4.475, 10.337], [0.0, 7.161, 10.337], [-0.001, 1.789, 10.33], [1.551, 4.478, 10.325], [-7.749, 9.839, 10.333], [3.104, 1.79, 10.321], [-6.199, 10.738, 8.665], [-4.65, 8.053, 8.665], [-3.1, 10.738, 8.665], [-3.1, 5.369, 8.665], [-1.55, 8.053, 8.665], [-1.55, 2.684, 8.665], [0.0, 5.369, 8.665], [0.0, 0.0, 8.665], [1.55, 2.684, 8.665], [-6.2, 8.948, 6.991], [-4.65, 6.264, 6.991], [-3.1, 8.948, 6.991], [1.549, 6.264, 6.991], [-1.55, 6.264, 6.991], [3.099, 3.579, 6.991], [-0.0, 3.579, 6.991], [-4.65, 11.632, 6.991], [1.549, 0.895, 6.991], [-4.649, 9.843, 6.991], [-3.099, 7.159, 6.991], [-6.199, 7.159, 6.991], [-1.549, 4.474, 6.991], [0.001, 7.159, 6.991], [0.001, 1.79, 6.991], [1.55, 4.474, 6.991], [-7.749, 9.843, 6.991], [3.1, 1.79, 6.991], [-6.199, 10.738, 5.5], [-4.65, 8.054, 5.5], [-3.1, 10.738, 5.5], [-3.1, 5.369, 5.5], [-1.55, 8.054, 5.5], [-1.55, 2.685, 5.5], [0.0, 5.369, 5.5], [0.0, 0.0, 5.5], [1.55, 2.685, 5.5], [3.934, 3.951, 15.762], [2.548, 6.364, 15.744], [1.206, 8.756, 15.669], [-0.174, 11.103, 15.463], [-1.597, 13.531, 15.323], [6.234, 5.334, 15.313], [4.795, 7.836, 15.376], [-1.194, 7.542, 15.59], [-2.575, 9.887, 15.722], [-3.97, 12.274, 15.758], [3.444, 2.05, 17.585], [2.046, 4.477, 17.585], [0.671, 6.904, 17.599], [-0.69, 9.338, 17.61], [-2.075, 11.755, 17.592], [5.831, 3.436, 17.584], [4.433, 5.856, 17.584], [3.035, 8.259, 17.608], [1.624, 10.665, 17.606], [0.201, 13.056, 17.587], [3.944, 3.953, 19.634], [2.55, 6.369, 19.634], [1.155, 8.785, 19.634], [-0.24, 11.201, 19.634], [-1.635, 13.617, 19.634], [6.269, 5.295, 19.634], [4.874, 7.711, 19.634], [-1.17, 7.443, 19.634], [-2.565, 9.859, 19.634], [-3.96, 12.275, 19.634], [3.479, 2.074, 21.629], [2.084, 4.49, 21.629], [0.69, 6.906, 21.629], [-0.705, 9.322, 21.629], [-2.1, 11.738, 21.629], [5.804, 3.416, 21.629], [4.409, 5.832, 21.629], [3.014, 8.248, 21.629], [1.62, 10.664, 21.629], [0.225, 13.08, 21.629]]}, "work_of_adhesion_is_capped": "The calculated work to part is larger than the metal's own work of cohesion, so the work of adhesion is the latter. The work to part is the interface's, and a margin of under about 0.1 J/m² doesn't settle which would break first.", "run_times": ["search of a film's placings with PET-MAD (121 atoms): 68 s on 16 vCPUs (AMD EPYC).", "r²SCAN+rVV10 relaxation of a slab, 5 runs (40 to 121 atoms): 35 to 211 s each on 16 vCPUs (AMD EPYC)."]}